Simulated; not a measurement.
{"formula": "Cu6Al5", "space_group": "Cmmm", "property": "relaxed structure and formation energy", "method": {"name": "r²SCAN", "program": "dft", "known_error": "On alloys and other crystals with few anions or none in our tests, it missed measured formation enthalpies by 0.05 eV per atom and volumes by 1.5% on average. Its competing phases and elements may have used any of our builds. Put on one zero, their energies agreed within 0.13 meV per atom in nine of ten, but about one magnetic run in fifty ended in another state."}, "notes": ["A learned potential took the relaxation's first steps, and DFT finished it. No distortion of lower symmetry was looked for, except any that an order of spins or orbitals brings, so the crystal may be unstable against one.", "The hull is built from a list of measured and predicted phases of these elements, in the same method. Most of those were relaxed by a learned potential and then loosely by DFT, which in a few left the potential's cell as it was.", "In our tests the cohesive energies of 22 transition metals missed by 0.4 eV per atom on average, and a compound carries its elements' errors in proportion.", "The states at the Fermi level are averaged over about 0.1 eV.", "A label such as Cu1 counts that element's sites, in the structure's order.", "The formation energy is relative to fcc Cu and fcc Al.", "Our list of phases has no other structure of this formula, so none was compared."], "values": {"formation_energy_eV_per_atom": -0.15, "energy_above_hull_meV_per_atom": 86, "cohesive_energy_eV_per_atom": 3.91, "band_gap_eV": 0.0, "states_at_fermi_level_per_eV_per_atom": 0.2, "unenhanced_sommerfeld_coefficient_mJ_per_K2_per_mol_of_atoms": 0.47, "density_g_per_cm3": 5.81, "volume_Å3_per_atom": 13.41, "magnetic_order": "none", "dimensions_of_bonding": 3, "is_polar": false, "nearest_neighbours_Å": {"Cu–Al": 2.46}, "neighbours": {"Cu1": "6 Al (2 at 2.47, 2 at 2.57 and 2 at 2.59 Å) and 5 Cu (1 at 2.75 and 4 at 2.79 Å)", "Cu2": "7 Al at 2.46 to 2.66 Å and 3 Cu (2 at 2.79 and 1 at 2.83 Å)", "Al1": "8 Cu (4 at 2.46 and 4 at 2.59 Å) and 4 Al at 2.86 Å [distorted cuboctahedron]", "Al2": "8 Cu (6 at 2.57 and 2 at 2.66 Å) and 6 Al (2 at 2.86, 2 at 2.90 and 2 at 2.98 Å)", "Al3": "8 Cu (2 at 2.47, 4 at 2.49 and 2 at 2.54 Å) and 4 Al (2 at 2.83 and 2 at 2.98 Å) [distorted anticuboctahedron]"}, "lowest_mixture_of_other_formulas": [{"formula": "CuAl", "space_group": "C2/m", "share_of_atoms": 0.764, "formation_energy_eV_per_atom": -0.238, "structure_is_from": "the Materials Project"}, {"formula": "Cu9Al4", "space_group": "P-43m", "share_of_atoms": 0.236, "formation_energy_eV_per_atom": -0.23, "structure_is_from": "the Materials Project"}], "energy_above_that_mixture_meV_per_atom": 86}, "structure": {"cell": {"a": 4.082, "b": 12.146, "c": 5.951}, "sites": [["Cu", "4k", 0, 0, 0.2689], ["Cu", "8n", 0, 0.3431, 0.2622], ["Al", "2b", 0.5, 0, 0], ["Al", "4i", 0, 0.1654, 0], ["Al", "4j", 0, 0.1694, 0.5]], "relaxed_in": "r²SCAN", "before_relaxation": {"source": "a calculated one from the Alexandria database", "space_group": "Cmmm", "cell": {"a": 4.155, "b": 12.399, "c": 5.91}, "sites": [["Cu", "4k", 0, 0, 0.2685], ["Cu", "8n", 0, 0.3437, 0.2632], ["Al", "2b", 0.5, 0, 0], ["Al", "4i", 0, 0.1657, 0], ["Al", "4j", 0, 0.1691, 0.5]]}}, "notes_on_the_results": {"notes": ["No lower state came from starting with parallel spins."]}, "run_times": {"relaxation_and_ground_state": ["The learned potential PET-MAD, first guess at the structure, which DFT may not use (11 atoms): 12 s on 4 vCPUs (Intel Xeon).", "r²SCAN single point, 5 runs (11 atoms): from 13 s (192 k-points, light settings) to 29 s (576 k-points) on 4 vCPUs, summing to 1.7 min.", "r²SCAN relaxation, 2 runs (11 atoms): 13 s (270 k-points, 6 steps) and 26 s (576 k-points, 4 steps) on 4 vCPUs.", "r²SCAN single point with band energies (11 atoms, 320 k-points, bands at 261 k-points): 37 s on 4 vCPUs (Intel Xeon Platinum 8488C).", "Together these used 13 vCPU-minutes."]}}